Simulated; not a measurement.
{"reaction": "WEt6 + H2O → WEt5(OH) + C2H6", "what": "Exchange of Et in hexaethyltungsten with H2O, in the gas", "ligands": {"Et": "ethyl", "OH": "hydroxo"}, "about": "Each species is calculated as one uncharged molecule in vacuum, in its lowest form found, whatever its form in a real solid, liquid or vapour. Molecules are chosen to fill series, and some have never been made.", "series": ["Exchange of X in WX6 with H2O, in the gas"], "method": {"program": "The DFT code, in Gaussian basis sets, with all electrons and scalar relativity (X2C).", "structures": "Shapes, conformers and spins were searched with the learned potential OrbMol-v2. The lowest few of each spin were then relaxed in PBE0-D3(BJ), which also gave the harmonic vibrations. That used x2c-TZVPPall on C and H, and the energies' basis on other atoms.", "energies": "Single points on those structures, each with a search for lower electronic states, in x2c-TZVPPall (quadruple zeta from K on) with added diffuse functions, and with no counterpoise correction. Open shells are unrestricted, and so is a singlet where that lowers it. Each species has the spin that is lowest in ωB97M-V, which is the main method. ωB97M(2) is a double hybrid.", "CCSD(T)": "On restricted Hartree–Fock orbitals, in x2c-TZVPPall, plus MP2's change on going to x2c-QZVPPall with added diffuse functions. Hf to Hg instead have cc-pwCVTZ-PP and cc-pwCVQZ-PP, with core potentials. The valence is correlated, with any shells just under it, and the rest is frozen. It isn't extrapolated to a complete basis.", "thermal_terms": "An ideal gas at 1 bar, of rigid rotors with PBE0-D3(BJ)'s unscaled harmonic vibrations. The entropy of modes under about 100 cm⁻¹ is damped by Grimme's formula. Only one conformer counts, so entropies and free energies of floppy molecules are rough. All the methods share these terms, and the spin–orbit shift.", "charges_and_bond_orders": "Intrinsic charges and spin populations come from the DFT code's own form of intrinsic atomic orbitals, and bond orders are Wiberg–Mayer indices in similar orbitals.", "spin_orbit_coupling": "Its shift is that of self-consistent two-component PBE0, in a triple-zeta basis with spin–orbit core potentials on heavy atoms. A light degenerate radical has its first-order lowering instead, and a free F, Cl or Br atom has its hydride's shift plus that lowering (an atom's from the DFT code's built-in PBE atom)."}, "check_against_measurements": "This reaction counts as unchecked, as the check had too few cases like it. On 30 measured exchange enthalpies (nearly all the mean, per ligand, of replacing all of a centre's halides, methyls or hydrides with HF or water), ωB97M-V is off by a mean of 5 kJ/mol (11%), and passes the marks that were set beforehand.", "check_of_the_search": "Of 139 random reactions that were searched again, with 2.5 times the effort and other random starts, 0 of 263 species and 2 of 32 saddles came out over 4 kJ/mol lower. The largest fall in a barrier was 41 kJ/mol (13%). The reaction enthalpies moved by a mean of 0.1 kJ/mol (0.04%). That leaves out 1 whose repeat hadn't ended.", "products_less_reactants": {"enthalpy_at_298_K_kJ_per_mol": {"ωB97M-V": -142.1, "PBE0-D3(BJ)": -140.3, "r²SCAN-D4": -153.0, "ωB97M(2)": -142.5, "CCSD(T)": -142.9}, "agreement": "The 5 values agree on its sign. They span 13 kJ/mol, or 9% of ωB97M-V's.", "its_parts_kJ_per_mol": {"ωB97M-V electronic energy": -147.6, "spin–orbit shift": 1.1, "PBE0-D3(BJ) zero-point energy": 7.4, "heating to 298 K": -3.1}, "PBE0-D3(BJ)_entropy_at_298_K_J_per_mol_K": 8, "ωB97M-V_Gibbs_energy_at_1_bar_kJ_per_mol": {"298 K": -144, "500 K": -146, "700 K": -148}, "D3(BJ)_dispersion's_part_of_PBE0's_value_kJ_per_mol": 13.2}, "barrier": {"path": "One step, in the reactant's spin, in which one molecule of the co-reactant binds to the centre, and passes a hydrogen to the leaving ligand's donor atom. No other mechanism was searched, and one may be faster. Any complex of the two reactants isn't calculated here. Where a Lewis acid meets a base such as NH3 or H2O, the barrier from their complex can be higher by 100 kJ/mol or more.", "search": "It's the lowest found in 48 tries with the learned potential OrbMol-v2, refined in PBE0-D3(BJ). Only the potential's own saddle, which lies close by, was followed downhill to both sides.", "check_against_measurements": "This kind of step is unchecked, as the check had no such case. A check on 9 measured activation energies (of β-hydride elimination from alkyls of B, Al and Ga, and of the decay of SiH4, Si2H6 and GeH4) missed its marks, as only 5 gave a saddle in PBE0. With ωB97M-V added for such saddles, 9 of the same cases give one, and ωB97M-V is off by a mean of 10 kJ/mol (6.3%), and most on Si2H6, whose saddle lies under its products. Its changes between like molecules are 83% off, and too few are clear for a verdict.", "from_the_separate_reactants_to_the_saddle_without_tunnelling": {"enthalpy_at_298_K_kJ_per_mol": {"ωB97M-V": 57.5, "PBE0-D3(BJ)": 51.5, "r²SCAN-D4": 39.7, "ωB97M(2)": 61.2}, "agreement": "The 4 values agree on its sign. They span 21 kJ/mol, or 37% of ωB97M-V's.", "no_value": {"CCSD(T)": "A run failed, or lacked memory."}, "its_parts_kJ_per_mol": {"ωB97M-V electronic energy": 60.3, "spin–orbit shift": 0.0, "PBE0-D3(BJ) zero-point energy": 2.1, "heating to 298 K": -4.9}, "PBE0-D3(BJ)_entropy_at_298_K_J_per_mol_K": -156, "ωB97M-V_Gibbs_energy_at_1_bar_kJ_per_mol": {"298 K": 104, "500 K": 136, "700 K": 167}, "D3(BJ)_dispersion's_part_of_PBE0's_value_kJ_per_mol": -10.9}, "saddle_in_PBE0-D3(BJ)": {"imaginary_wavenumber_cm⁻¹": 1230, "breaking": [{"bond": "O–H", "length_Å": 1.212, "order": 0.41}, {"bond": "W–C", "length_Å": 2.503, "order": 0.38}], "forming": [{"bond": "C–H", "length_Å": 1.405, "order": 0.39}, {"bond": "W–O", "length_Å": 2.222, "order": 0.41}], "moving_hydrogen's_intrinsic_charge_e": 0.29, "centre's_intrinsic_charge_e": 1.5, "atoms_Å": "W 0.000 0.000 0.000; C -2.923 0.999 1.028; C -2.097 0.444 -0.121; H -2.788 0.424 1.947; H -2.657 2.034 1.253; H -3.992 0.987 0.796; H -2.533 -0.506 -0.450; H -2.197 1.106 -0.989; C 3.358 1.373 -0.275; C 2.152 0.804 -0.995; H 3.974 0.590 0.175; H 3.083 2.069 0.520; H 3.998 1.929 -0.966; H 1.522 1.612 -1.368; H 2.482 0.293 -1.910; C -1.314 -2.766 0.291; C -0.796 -1.630 1.171; H -2.174 -2.475 -0.315; H -1.637 -3.605 0.916; H -0.536 -3.136 -0.378; H -1.599 -1.257 1.811; H -0.025 -2.031 1.829; C -0.486 3.080 -0.465; C 0.010 2.077 0.575; H -1.565 3.028 -0.610; H -0.022 2.949 -1.445; H -0.250 4.099 -0.143; H 1.019 2.358 0.876; H -0.612 2.155 1.469; C 0.598 0.447 3.073; C 1.331 0.040 1.797; H 1.188 0.163 3.950; H -0.376 -0.033 3.184; H 0.442 1.523 3.131; H 2.182 0.701 1.657; H 1.749 -0.957 1.962; C -0.414 0.613 -3.099; C -0.064 -0.467 -2.089; H -1.299 1.190 -2.828; H -0.608 0.169 -4.080; H 0.412 1.316 -3.229; H -0.893 -1.191 -2.004; H 0.794 -1.041 -2.428; O 1.469 -1.627 -0.361; H 1.889 -0.510 -0.573; H 1.830 -1.932 0.473"}}, "rates": {"method": "Transition-state theory for this one path, with no tunnelling or recrossing, for a free precursor molecule in 100 Pa of the co-reactant. It's capped where the step or its reverse would outrun the collisions of hard spheres 5 Å across. Where the two bind by over about 90 kJ/mol, most of the precursor can be held as their complex, and reacts more slowly than this. It's the forward rate alone, in the high-pressure limit, so a small molecule at a reactor's pressure can be far slower, and a surface far faster. The rates aren't checked against measurements, and an error of 10 kJ/mol changes one 8-fold at 300 °C. The methods share their entropies, whose error can be tenfold too, and isn't in the spread.", "200 °C": {"log10_of_the_rate_per_s": {"ωB97M-V": -4.5, "PBE0-D3(BJ)": -3.8, "r²SCAN-D4": -2.5, "ωB97M(2)": -4.9}, "spread_across_methods_in_powers_of_ten": 2.4, "in_ωB97M-V": {"set_by": "the saddle", "ΔH_kJ_per_mol": 58, "log10_of_the_prefactor_of_exp(−ΔH/RT)_per_s": 1.8}}, "300 °C": {"log10_of_the_rate_per_s": {"ωB97M-V": -3.3, "PBE0-D3(BJ)": -2.8, "r²SCAN-D4": -1.7, "ωB97M(2)": -3.7}, "spread_across_methods_in_powers_of_ten": 2.0, "in_ωB97M-V": {"set_by": "the saddle", "ΔH_kJ_per_mol": 58, "log10_of_the_prefactor_of_exp(−ΔH/RT)_per_s": 2.0}}, "400 °C": {"log10_of_the_rate_per_s": {"ωB97M-V": -2.5, "PBE0-D3(BJ)": -2.0, "r²SCAN-D4": -1.1, "ωB97M(2)": -2.8}, "spread_across_methods_in_powers_of_ten": 1.7, "in_ωB97M-V": {"set_by": "the saddle", "ΔH_kJ_per_mol": 59, "log10_of_the_prefactor_of_exp(−ΔH/RT)_per_s": 2.1}}}, "species": [{"species": "WEt6", "name": "hexaethyltungsten", "formula": "C12H30W", "spin": "singlet", "starts_relaxed": {"by the learned potential": 52, "by DFT, until clearly higher": 3}, "in_PBE0-D3(BJ)": {"bonds_to_the_centre": [{"ligand": "Et", "count": 1, "distances_Å": {"W–C": 2.204}, "bond_order": 0.81, "relaxed_force_constant_N_per_m": 167, "ligand's_intrinsic_charge_e": -0.24}, {"ligand": "Et", "count": 3, "distances_Å": {"W–C": 2.168}, "bond_order": 0.83, "relaxed_force_constant_N_per_m": 174, "ligand's_intrinsic_charge_e": -0.27}, {"ligand": "Et", "count": 2, "distances_Å": {"W–C": 2.152}, "bond_order": 0.83, "relaxed_force_constant_N_per_m": 173, "ligand's_intrinsic_charge_e": -0.26}], "angles_degrees": {"C–W–C": [76, 77, 78, 79, 80, 85, 89, 103, 113, 124, 128, 139, 145, 147]}, "centre's_charge_e": {"intrinsic": 1.37, "Bader": 2.08}, "dipole_moment_D": 1.08, "highest_filled_level_eV": -6.4, "orbital_gap_eV": 4.7, "zero_point_energy_kJ_per_mol": 1029.2, "entropy_at_298_K_J_per_mol_K": 592, "strongest_harmonic_infrared_bands_[cm⁻¹,km/mol]": [[419, 64], [3033, 211], [3091, 95], [3116, 67], [3132, 67]], "atoms_Å": "W 0.000 0.000 0.000; C -2.798 -0.015 1.128; C -2.175 -0.258 -0.244; H -2.318 -0.599 1.917; H -2.757 1.032 1.427; H -3.854 -0.307 1.124; H -2.442 -1.254 -0.590; H -2.598 0.448 -0.960; C 2.703 1.494 -0.706; C 1.926 0.207 -0.972; H 2.781 1.732 0.356; H 2.238 2.349 -1.203; H 3.724 1.417 -1.093; H 1.953 -0.006 -2.039; H 2.438 -0.639 -0.486; C -1.240 -3.056 0.635; C -0.281 -1.929 0.952; H -2.265 -2.794 0.906; H -0.983 -3.949 1.213; H -1.239 -3.348 -0.415; H -0.308 -1.761 2.031; H 0.753 -2.254 0.732; C -1.694 2.805 -0.581; C -0.665 2.035 0.221; H -2.707 2.466 -0.359; H -1.546 2.701 -1.659; H -1.659 3.874 -0.353; H 0.335 2.471 0.045; H -0.848 2.176 1.292; C 2.144 -0.540 2.398; C 0.983 0.302 1.897; H 2.521 -0.179 3.359; H 2.983 -0.520 1.698; H 1.860 -1.585 2.539; H 0.176 0.316 2.642; H 1.311 1.347 1.823; C -0.480 -0.024 -2.500; C -0.155 -1.275 -1.750; H -1.490 -0.011 -2.906; H 0.253 0.253 -3.258; H -0.475 0.888 -1.814; H -0.961 -1.996 -1.758; H 0.781 -1.747 -2.040"}}, {"species": "H2O", "name": "water", "formula": "H2O", "smiles": "O", "spin": "singlet"}, {"species": "WEt5(OH)", "name": "pentaethyl(hydroxo)tungsten", "formula": "C10H26OW", "spin": "singlet", "starts_relaxed": {"by the learned potential": 56, "by DFT, until clearly higher": 3}, "in_PBE0-D3(BJ)": {"bonds_to_the_centre": [{"ligand": "Et", "count": 3, "distances_Å": {"W–C": 2.154}, "bond_order": 0.84, "relaxed_force_constant_N_per_m": 184, "ligand's_intrinsic_charge_e": -0.26}, {"ligand": "Et", "count": 1, "distances_Å": {"W–C": 2.185}, "bond_order": 0.81, "relaxed_force_constant_N_per_m": 187, "ligand's_intrinsic_charge_e": -0.23}, {"ligand": "Et", "count": 1, "distances_Å": {"W–C": 2.239}, "bond_order": 0.75, "relaxed_force_constant_N_per_m": 153, "ligand's_intrinsic_charge_e": -0.27}, {"ligand": "OH", "count": 1, "distances_Å": {"W–O": 1.889}, "bond_order": 0.93, "relaxed_force_constant_N_per_m": 367, "ligand's_intrinsic_charge_e": -0.34}], "angles_degrees": {"C–W–C": [76, 77, 78, 99, 123, 129, 136, 144], "C–W–O": [80, 87, 91, 123, 143]}, "centre's_charge_e": {"intrinsic": 1.46, "Bader": 2.21}, "dipole_moment_D": 0.83, "highest_filled_level_eV": -6.49, "orbital_gap_eV": 4.87, "zero_point_energy_kJ_per_mol": 897.3, "entropy_at_298_K_J_per_mol_K": 561, "strongest_harmonic_infrared_bands_[cm⁻¹,km/mol]": [[645, 192], [685, 82], [3031, 194], [3133, 107], [3909, 77]], "atoms_Å": "W 0.000 0.000 0.000; C -3.082 -0.452 0.059; C -1.877 -0.621 -0.855; H -3.032 -1.121 0.922; H -4.013 -0.683 -0.469; H -3.165 0.568 0.436; H -1.940 0.116 -1.671; H -1.896 -1.604 -1.323; C 0.343 -2.436 -0.689; C -0.158 -2.050 0.668; H -0.355 -3.037 -1.271; H 0.487 -1.527 -1.354; H 1.332 -2.889 -0.674; H -1.175 -2.377 0.868; H 0.501 -2.347 1.477; C -0.981 0.008 2.898; C 0.339 0.166 2.152; H -1.353 -1.017 2.846; H -1.777 0.654 2.517; H -0.858 0.254 3.957; H 1.066 -0.542 2.545; H 0.745 1.169 2.328; C 2.995 0.623 0.753; C 2.154 -0.553 0.264; H 2.814 0.852 1.802; H 4.061 0.393 0.656; H 2.822 1.540 0.186; H 2.566 -0.895 -0.686; H 2.269 -1.380 0.969; C 1.422 -0.054 -2.950; C 0.929 0.778 -1.783; H 2.243 -0.716 -2.665; H 1.795 0.578 -3.761; H 0.627 -0.676 -3.370; H 0.062 1.377 -2.101; H 1.685 1.508 -1.487; O -0.668 1.741 0.305; H -0.841 2.118 1.167"}}, {"species": "C2H6", "name": "ethane", "formula": "C2H6", "smiles": "CC", "spin": "singlet"}], "run_times": ["search over shapes, conformers and spins, with the learned potential OrbMol-v2, 4 runs (3 to 43 atoms): 12 to 1,096 s each on 4 vCPUs (AMD EPYC, Intel Xeon).", "PBE0-D3(BJ) relaxations and vibrations, in the DFT code, 2 runs (38 to 43 atoms): 927 to 993 s each on 16 vCPUs (AMD EPYC).", "single points in four functionals, with PBE0's charges and bond orders, in the DFT code, 3 runs (38 to 46 atoms): 372 to 660 s each on 16 vCPUs (AMD EPYC).", "PBE0-D3(BJ) relaxations and vibrations, in the DFT code, 2 runs (3 to 8 atoms): 7 to 12 s each on 4 vCPUs (AMD EPYC).", "single points in four functionals, with PBE0's charges and bond orders, in the DFT code, 2 runs (3 to 8 atoms): 13 to 19 s each on 4 vCPUs (AMD EPYC).", "PBE0 single points without and with spin–orbit coupling, in the DFT code, 3 runs (38 to 46 atoms): 63 to 82 s each on 16 vCPUs (AMD EPYC).", "CCSD(T) in a triple-zeta basis, and MP2 in a quadruple-zeta one, in the DFT code, 2 runs (38 to 43 atoms): 195 to 238 s each on one H100.", "PBE0 single points without and with spin–orbit coupling, in the DFT code, 2 runs (3 to 8 atoms): 3 to 5 s each on 4 vCPUs (AMD EPYC).", "CCSD(T) in a triple-zeta basis, and MP2 in a quadruple-zeta one, in the DFT code, 2 runs (3 to 8 atoms): 3 to 8 s each on 4 vCPUs (AMD EPYC).", "search for the saddle point, with the learned potential OrbMol-v2 (46 atoms): 2,226 s on 4 vCPUs (Intel Xeon).", "PBE0-D3(BJ) saddle search and vibrations, in the DFT code (46 atoms): 670 s on 16 vCPUs (AMD EPYC).", "CCSD(T), not tried on CPUs once it had given no value on a GPU: 2 s on 4 vCPUs (AMD EPYC)."]}